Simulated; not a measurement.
{"material": "amorphous Ge₃₁Te₆₉", "nominal_atomic_percent": {"Ge": 31.0, "Te": 69.0}, "how_its_cells_were_made": "A learned potential (a NEP) cooled 6 melts of about 100 atoms (starting temperature 1200 K) at 0.7 to 2.1 K/ps, under 0.3 GPa, and another, PET-MAD, annealed them. VASP, in r²SCAN+rVV10 without spin, then relaxed each glass's atoms and volume at 0 K. The melts were cooled under a load, which was chosen to bring six trial glasses near their measured densities. So fast a quench leaves more disorder than a real glass has, and the composition may really crystallise or unmix.", "cell": "Number 5 of 6. One cell's values scatter about the glass's.", "atoms_in_the_cell": {"Ge": 31, "Te": 69}, "structure": {"method": "A learned potential's quench, last relaxed in r²SCAN+rVV10 by our DFT code.", "cubic_cell_side_angstrom": 15.012, "positions_angstrom": {"Ge": [[0.74, 11.09, 3.9], [4.23, 6.11, 6.07], [12.2, 4.32, 5.96], [4.41, 1.18, 9.41], [11.63, 13.52, 10.38], [4.25, 6.75, 13.27], [7.82, 8.52, 0.06], [0.97, 5.45, 12.81], [3.89, 3.14, 13.06], [1.48, 8.33, 6.4], [5.26, 1.42, 5.95], [8.13, 6.52, 7.84], [12.59, 8.8, 5.43], [3.78, 11.05, 10.9], [2.18, 14.78, 11.67], [6.28, 15.0, 1.03], [1.1, 9.3, 12.49], [12.83, 3.6, 2.26], [12.31, 0.79, 4.42], [12.0, 1.38, 8.13], [5.44, 8.05, 3.46], [14.94, 2.04, 14.49], [9.06, 6.55, 11.91], [8.14, 12.37, 9.67], [4.92, 11.36, 2.56], [12.16, 12.16, 3.23], [12.32, 12.69, 6.79], [7.47, 8.27, 10.82], [10.93, 4.43, 9.65], [5.94, 3.87, 1.77], [4.52, 13.67, 8.74]], "Te": [[4.21, 9.21, 1.34], [13.41, 3.77, 9.62], [3.41, 6.08, 3.57], [6.15, 6.33, 9.64], [9.88, 3.47, 7.48], [10.54, 11.5, 9.05], [7.07, 2.26, 4.25], [13.08, 8.95, 8.1], [10.6, 14.75, 6.2], [5.95, 13.98, 6.53], [12.61, 4.9, 0.0], [12.56, 14.48, 0.23], [1.54, 4.01, 0.01], [8.39, 3.09, 0.74], [9.48, 3.92, 11.78], [6.44, 10.68, 8.6], [7.32, 10.79, 3.55], [10.51, 7.06, 5.52], [3.24, 14.7, 3.1], [8.02, 14.87, 8.86], [6.72, 5.5, 5.66], [9.96, 0.46, 10.86], [13.69, 14.33, 9.1], [2.3, 8.79, 10.29], [5.54, 3.03, 7.96], [0.73, 14.64, 13.84], [1.56, 8.46, 3.76], [0.56, 11.41, 1.24], [14.45, 4.98, 3.74], [1.54, 12.58, 10.23], [4.36, 1.76, 0.98], [13.61, 8.78, 13.01], [12.78, 2.79, 13.27], [12.98, 10.51, 1.33], [8.52, 10.9, 1.05], [4.01, 8.55, 6.98], [1.86, 7.49, 14.34], [2.05, 13.78, 7.72], [3.25, 5.28, 11.28], [10.88, 7.06, 9.93], [7.31, 6.81, 1.95], [13.46, 7.36, 2.53], [2.77, 1.51, 5.13], [13.92, 2.03, 6.26], [10.72, 6.99, 2.69], [12.33, 12.55, 12.75], [0.23, 10.47, 7.27], [10.09, 10.88, 12.92], [4.7, 14.36, 12.48], [5.81, 4.84, 14.12], [14.14, 13.36, 4.49], [10.81, 10.89, 5.05], [4.91, 12.86, 0.43], [14.16, 1.31, 1.95], [13.63, 6.34, 11.49], [10.79, 3.08, 3.86], [8.21, 9.17, 6.99], [10.63, 14.0, 2.09], [2.41, 11.39, 13.29], [10.08, 7.5, 14.17], [8.12, 0.73, 14.36], [2.62, 4.53, 7.43], [5.93, 8.86, 13.01], [1.96, 1.91, 10.22], [0.3, 6.24, 7.42], [3.16, 12.14, 4.52], [5.88, 1.69, 11.56], [7.84, 12.34, 12.32], [7.4, 14.68, 3.36]]}}, "density": {"method": "The volume that VASP's r²SCAN+rVV10 gave after the learned potential's quench.", "known_error": "It was about 4% under the measured density in 32 chalcogenide glasses and films.", "g_per_cm3": 5.43}, "thermal_conductivity": {"method": "Calculated by the harmonic theory of Allen and Feldman, in r²SCAN+rVV10 without spin, by our plane-wave PAW DFT code. That relaxed the cell's atoms again at its volume, to 0.003 eV/Å, and found its force constants by perturbation theory, at 300 eV and Γ. They were interpolated to 4×4×4 wavevectors. The long-ranged forces of the Born charges are left out in this cell, where the filled and empty levels at that k-point, which may be a defect's, lie within 0.5 eV, and the levels there are smeared by 0.05 eV. A mode's diffusivity sums its couplings to the others by the heat flux, and we gave that sum's delta function a Gaussian's standard deviation of 0.28 meV, which is four spacings of the lower half of the modes. The modes have Bose–Einstein statistics, and the structure is frozen at every temperature. Anharmonicity, the long free paths of sound waves, any electrons' heat and a film's interfaces are left out.", "known_error": "It usually reads low, and it failed its check on changes. For about 35 chalcogenide glasses and films at room temperature, it gave a median of about 0.75 of the measured value, and 0.6 to 1.15 for eight in ten. Most bulk selenides read about 0.7, as did Ge₂Sb₂Te₅, the best-measured film, while one laboratory's films and two Te-rich glasses mostly read high. It followed the changes among bulk Ge–Ga–Se glasses, but among like tellurides it did worse than assuming none. Other temperatures are unchecked, and many such glasses soften or crystallise below 600 K.", "at_300_k_w_per_m_k": 0.129, "along_x_y_and_z_at_300_k_w_per_m_k": [0.11, 0.146, 0.13], "by_temperature_w_per_m_k": {"100 K": 0.121, "150 K": 0.126, "200 K": 0.127, "250 K": 0.128, "300 K": 0.129, "400 K": 0.129, "500 K": 0.129, "600 K": 0.129}}, "notes_on_the_results": {"remarks": ["1 of the 6 melts showed Bragg peaks at first, and ended amorphous only when cooled again, faster."]}, "run_times": ["r²SCAN+rVV10 relaxation, perturbation theory and Allen–Feldman sums in our DFT code (100 atoms): 3,095 s on 16 vCPUs (AMD EPYC)."]}